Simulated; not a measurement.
{"stack_from_the_bottom_up": "MoSi2(110) | 11 atomic planes of N-terminated TiN(111) | MoSi2(110)", "subject": "The electrical resistance and the adhesion of a thin crystalline layer between two conductors, as at the floor of a via in a chip's wiring.", "series": ["Conductors on both sides of 11 atomic planes of N-terminated TiN(111) (what changes is the conductor, and with it the match of the lattices)", "Films of N-terminated TiN(111) between two crystals of MoSi2(110) (what changes is the film's thickness)"], "method": {"structure": "Plane-wave PAW r²SCAN in our DFT code, at 0 K, with a smooth cutoff centred on 510 eV and no spin–orbit coupling. The slab has 167 atoms and 53 Å², with vacuum beyond it and a dipole correction. Its crystals share one plane lattice, at which each bulk was relaxed along the normal. Each lead's outer planes keep that bulk's spacing, and the upper ones move as one block. The rest was relaxed with 16 k-points in the plane and 0.2 eV of Gaussian smearing, without spin.", "search": "The learned potentials PET-MAD-XS and PET-MAD proposed forms, in 360 relaxations and short anneals. Those varied each crystal's translation and twin, and the number of each lead's atoms at its face (by whole formula units), which come from or go to its bulk. 2 of 2 independent searches ended within 0.01 J/m² of PET-MAD's lowest. r²SCAN relaxed 2 forms, and the lowest that kept both leads' crystals whole is given. The faces, their terminations and orientation, and the repeat were chosen, and not searched. The interfaces were kept sharp, so mixing and reaction weren't tried.", "resistance": "Landauer transmission at zero bias between two semi-infinite perfect crystals, from plane-wave PAW DFT in our DFT code, in r²SCAN, PBEsol and LAK (the meta-GGA of Lebeda, Aschebrock and Kümmel), all on one structure. The junction's potential comes from a slab of 257 atoms, with about 15 Å or more of each crystal, k-points that span 38 Å or more, a Gaussian smearing of 0.1 eV and no search for lower electronic states. Each crystal's potential comes from a bulk run of its own. The plane waves fade out smoothly around 510 eV in r²SCAN, 480 eV in PBEsol and 570 eV in LAK. The conductance per area, G, is averaged over the electrons' energies at 300 K, with the atoms at rest, and is summed over 1,621 inequivalent k-points in r²SCAN, which the program refined. With G₁ and G₂ the perfect crystals' ballistic conductances, the specific resistance is 1/G − (1/G₁ + 1/G₂)/2, a formula that takes the arriving electrons' directions to be randomised. 1 fΩ m² is 10⁻¹⁵ Ω m².", "adhesion": "The work of adhesion parts two materials. A bare lead is left with a perfect, pure face, for which any atoms come from or go to its bulk, and a film stays on its other side. The stack has the same layers from both ends, so only its upper side was parted. Each half keeps the stack's plane lattice, and was shaken and relaxed by r²SCAN, with no search for reconstructions. The energies are single points with 36 k-points and 0.15 eV of smearing, extrapolated to none, each with a search for lower electronic states, which tries other magnetic orders in r²SCAN only. PBEsol and RPBE use r²SCAN's structures, scaled evenly to their own mean volume of the two leads."}, "checks_and_errors": {"resistance": "This method missed its lab check. On sharp joins of 27 pairs of elemental metals, the main method differed from the resistances measured in cold, mostly sputtered multilayers by a factor of 1.8 on average, with 16 too high, and several off by over threefold. A magnet counted by a quarter of the sum of its two spins' resistances. Without the 4 pairs that mix most in those samples the mean factor was 1.6. Where two pairs' measurements differ by over 75%, it ordered them rightly 83% of the time. Through a layer of h-BN it was many orders of magnitude under the one measurement, whose transferred sheet may not have been in clean contact. We found no usable measurement for a conducting liner, a residue or a compound's join. As a second code, SIESTA with TBtrans repeated 88 of our smaller junctions in PBEsol, on the same structures and by the same formula. Of those, 53 had a liner or residue, and 81 were drawn at random. It gave no result on 2 more. It hadn't finished 2 more. Our DFT code's whole resistance differed from SIESTA's by a median 1.9%, and by at most 17%.", "adhesion": "Works of adhesion missed our lab check, on 12 similar pairs, nearly all with Cu. Clean cells at 0 K differed from the measurements, most of which were made hot, by 99% of their size on average (10 too high).", "our_tests_of_these_stacks": "In 12 stacks, longer leads with refined k-points moved the resistance by under 4%, but by 9% through graphene. In eight, denser k-points moved the work by under 1%. Relaxing 4 Å more of each lead moved the work by up to 3%, and the resistance by up to 4% in six joins and by 5, 9 and 21% through three crystalline films. In 11 such stacks drawn at random, a search of twice the effort from another seed found a form over 0.01 J/m² lower once, by 0.08 J/m². The match matters more: Mo(001) | TiN(001) | Mo(001) had about three times the resistance and twice the adhesion with Mo[100] along TiN[110], atom for atom, as with their cube axes aligned, at 8:9 cells. ", "limits": "The film has no vacancies or grain boundaries, and its atoms are at rest, so it lacks a real film's own resistivity, and its resistance needn't rise with its thickness. A real liner is often amorphous, off its formula or oxidised. A small repeat has no widely spaced misfit dislocations, and fixes the crystals' orientation and strain."}, "layers_in_r²SCAN": {"lower MoSi2": {"crystal": "C11b", "surface_cells": 3, "principal_strains_in_the_plane_percent": [0.4, 0.3], "strain_along_the_normal_percent": -0.1}, "TiN": {"crystal": "rock salt", "surface_cells": 7, "principal_strains_in_the_plane_percent": [-0.6, -0.8], "height_from_its_lowest_atom_to_its_highest_A": 12.31, "mean_and_largest_distance_of_an_atom_from_its_crystal's_site_A": [0.04, 0.27], "least_angle_between_its_closest_rows_of_metal_or_Si_atoms_and_those_of_the_crystal_below_deg": 19}, "upper MoSi2": {"crystal": "C11b", "surface_cells": 3, "principal_strains_in_the_plane_percent": [0.4, 0.3], "strain_along_the_normal_percent": -0.1, "least_angle_between_its_closest_rows_of_metal_or_Si_atoms_and_those_of_the_crystal_below_deg": 19}, "atoms_added_to_the_lower_and_the_upper_lead's_perfect_face": [0, 0]}, "resistance": {"by_method": {"r²SCAN": {"specific_resistance_fOhm_m2": 17.3, "conductance_per_fOhm_m2": 0.03843, "perfect_crystal's_ballistic_conductance_per_fOhm_m2": 0.114, "percent_of_channels_reflected": 66.4, "program's_estimate_of_the_k_sum's_error_in_the_conductance_percent": 1.0}, "PBEsol": {"specific_resistance_fOhm_m2": 13.9, "conductance_per_fOhm_m2": 0.04478, "perfect_crystal's_ballistic_conductance_per_fOhm_m2": 0.119, "percent_of_channels_reflected": 62.3, "change_in_the_resistance_on_every_other_k_point_percent": -2.6}, "LAK": {"specific_resistance_fOhm_m2": 20.7, "conductance_per_fOhm_m2": 0.03312, "perfect_crystal's_ballistic_conductance_per_fOhm_m2": 0.105, "percent_of_channels_reflected": 68.5, "program's_estimate_of_the_k_sum's_error_in_the_conductance_percent": 1.0}}, "range_across_methods_as_percent_of_their_mean": 39.2, "what_it_adds_to_a_via_of_10_by_10_nm_in_r²SCAN_ohm": 173}, "adhesion": {"TiN | upper MoSi2": {"work_of_adhesion_J_m2": {"r²SCAN": 2.44, "PBEsol": 3.16, "RPBE": 1.85}, "work_functions_of_the_parted_faces_in_r²SCAN_eV": {"lower half": 6.97, "upper half": 4.13}}}, "with_copper_for_comparison": {"Cu(111) | 11 atomic planes of N-terminated TiN(111) | Cu(111)": {"specific_resistance_fOhm_m2": {"r²SCAN": 2.75, "PBEsol": 2.39, "LAK": 2.96}, "work_of_adhesion_J_m2": {"r²SCAN": 1.85, "PBEsol": 2.18, "RPBE": 0.94}}}, "bonds_and_charges_in_r²SCAN": {"lower MoSi2 | TiN": {"spacing_of_the_two_first_layers_A": 1.66, "their_ranges_of_heights_A": [0.38, 0.28], "pairs_of_the_two_materials": {"Si-N": {"shortest_A": 1.82, "within_2.18_A": {"per_nm2": 11.2, "mean_A": 1.84}}, "Si-Ti": {"shortest_A": 2.98, "within_3.07_A": {"per_nm2": 11.2, "mean_A": 3.02}}, "Mo-N": {"shortest_A": 2.11, "within_2.59_A": {"per_nm2": 13.1, "mean_A": 2.26}}, "Mo-Ti": {"shortest_A": 2.8, "within_3.48_A": {"per_nm2": 7.5, "mean_A": 3.08}}}, "atoms_at_the_interface": {"lower MoSi2": {"Si": {"atoms": 6, "mean_bader_charge_e": 0.68}, "Mo": {"atoms": 3, "mean_bader_charge_e": 0.55}}, "TiN": {"N": {"atoms": 7, "mean_bader_charge_e": -1.81}}}}, "TiN | upper MoSi2": {"spacing_of_the_two_first_layers_A": 1.66, "their_ranges_of_heights_A": [0.28, 0.38], "pairs_of_the_two_materials": {"N-Si": {"shortest_A": 1.82, "within_2.18_A": {"per_nm2": 11.2, "mean_A": 1.84}}, "N-Mo": {"shortest_A": 2.11, "within_2.59_A": {"per_nm2": 13.1, "mean_A": 2.26}}, "Ti-Si": {"shortest_A": 2.98, "within_3.07_A": {"per_nm2": 11.2, "mean_A": 3.01}}, "Ti-Mo": {"shortest_A": 2.8, "within_3.48_A": {"per_nm2": 7.5, "mean_A": 3.08}}}, "atoms_at_the_interface": {"TiN": {"N": {"atoms": 7, "mean_bader_charge_e": -1.81}}, "upper MoSi2": {"Mo": {"atoms": 3, "mean_bader_charge_e": 0.55}, "Si": {"atoms": 6, "mean_bader_charge_e": 0.68}}}}, "the leads' deeper relaxed planes": {"lower MoSi2": {"Si": {"atoms": 12, "mean_bader_charge_e": -0.08}, "Mo": {"atoms": 6, "mean_bader_charge_e": 0.18}}, "upper MoSi2": {"Mo": {"atoms": 6, "mean_bader_charge_e": 0.18}, "Si": {"atoms": 12, "mean_bader_charge_e": -0.08}}}, "net_bader_charge_e_per_nm2": {"lower MoSi2": 10.7, "TiN": -21.4, "upper MoSi2": 10.7}}, "notes": ["In r²SCAN, PBEsol and LAK: a crystal has few channels. "], "structure": {"about": "The relaxed slab. Its first 18 atoms and its next 18 are perfect crystal, which the lower and the upper lead continue.", "cell_A": [[7.8514, 0.0, 0.0], [-3.9257, 6.8136, 0.0], [0.0, 0.0, 47.0]], "atoms_A": [["Si", -1.292, 2.271, 8.761], ["Si", 2.634, 0.0, 8.761], ["Si", 2.634, 4.542, 8.761], ["Si", 5.218, 4.542, 8.761], ["Si", 1.292, 2.271, 8.761], ["Si", 5.218, 0.0, 8.761], ["Mo", 3.926, 2.271, 8.761], ["Mo", 0.0, 0.0, 8.761], ["Mo", 0.0, 4.542, 8.761], ["Si", -1.292, 4.542, 6.5], ["Si", 2.634, 2.271, 6.5], ["Si", 6.559, 0.0, 6.5], ["Si", 1.292, 0.0, 6.5], ["Si", 1.292, 4.542, 6.5], ["Si", 5.218, 2.271, 6.5], ["Mo", 3.926, 4.542, 6.5], ["Mo", 0.0, 2.271, 6.5], ["Mo", 3.926, 0.0, 6.5], ["Mo", -0.003, 4.531, 37.823], ["Mo", 3.922, 6.802, 37.823], ["Mo", 3.922, 2.26, 37.823], ["Si", -1.295, 2.26, 37.823], ["Si", 2.63, 4.531, 37.823], ["Si", -1.295, 6.802, 37.823], ["Si", 5.214, 4.531, 37.823], ["Si", 1.289, 6.802, 37.823], ["Si", 1.289, 2.26, 37.823], ["Mo", -0.003, 6.802, 40.084], ["Mo", -0.003, 2.26, 40.084], ["Mo", 3.922, 4.531, 40.084], ["Si", -1.295, 4.531, 40.084], ["Si", 2.63, 6.802, 40.084], ["Si", 2.63, 2.26, 40.084], ["Si", -2.637, 6.802, 40.084], ["Si", 5.214, 2.26, 40.084], ["Si", 1.289, 4.531, 40.084], ["Si", 2.527, 2.144, 15.539], ["Si", 6.458, 0.106, 15.576], ["Si", -1.207, 4.545, 15.538], ["Si", 1.388, 4.45, 15.583], ["Si", 5.314, 2.386, 15.546], ["Si", -2.718, 6.804, 15.542], ["Mo", 0.001, 2.264, 15.313], ["Mo", 0.021, 6.782, 15.637], ["Mo", 3.899, 4.576, 15.697], ["Si", 2.645, 4.547, 13.327], ["Si", -1.309, 2.277, 13.22], ["Si", 2.632, -0.007, 13.282], ["Si", 5.212, -0.002, 13.316], ["Si", 5.215, 4.553, 13.292], ["Si", 1.311, 2.264, 13.217], ["Mo", 0.003, 4.573, 13.267], ["Mo", 3.926, 2.274, 13.33], ["Mo", 3.923, 6.786, 13.259], ["Si", 6.555, -0.004, 11.022], ["Si", -1.289, 4.546, 11.027], ["Si", 2.641, 2.273, 11.015], ["Si", 5.211, 2.271, 11.016], ["Si", 1.288, -0.005, 11.024], ["Si", 1.297, 4.547, 11.025], ["Mo", 3.926, 0.013, 11.022], ["Mo", 3.925, 4.528, 11.024], ["Mo", 0.0, 2.271, 11.011], ["N", -0.016, 2.265, 17.421], ["N", 4.975, 3.166, 17.156], ["N", 2.218, 4.301, 17.224], ["N", -0.612, 5.202, 17.15], ["N", -3.281, 6.158, 17.175], ["N", 5.614, 0.256, 17.204], ["N", 2.884, 1.335, 17.137], ["Ti", 1.135, 1.007, 18.365], ["Ti", 6.193, 1.913, 18.394], ["Ti", 3.339, 2.926, 18.378], ["Ti", 0.523, 3.876, 18.372], ["Ti", -2.238, 4.832, 18.371], ["Ti", 2.839, 5.854, 18.375], ["Ti", 0.004, 6.807, 18.433], ["N", 1.685, 2.587, 19.61], ["N", -1.12, 3.573, 19.615], ["N", 3.929, 4.538, 19.584], ["N", 1.126, 5.513, 19.609], ["N", -1.688, 6.48, 19.599], ["N", 7.288, 0.643, 19.62], ["N", 4.481, 1.623, 19.607], ["Ti", 2.81, 1.283, 20.853], ["Ti", 0.001, 2.271, 20.809], ["Ti", 5.044, 3.246, 20.816], ["Ti", 2.248, 4.211, 20.811], ["Ti", -0.563, 5.2, 20.858], ["Ti", -3.367, 6.156, 20.815], ["Ti", 5.585, 0.321, 20.865], ["N", 3.355, 2.918, 22.064], ["N", 0.561, 3.887, 22.071], ["N", -2.248, 4.853, 22.065], ["N", 2.81, 5.838, 22.064], ["N", 3.923, -0.006, 22.073], ["N", 1.116, 0.97, 22.07], ["N", 6.172, 1.944, 22.072], ["Ti", 4.468, 1.614, 23.278], ["Ti", 1.667, 2.601, 23.311], ["Ti", -1.132, 3.549, 23.305], ["Ti", 3.924, 4.537, 23.292], ["Ti", 1.128, 5.525, 23.28], ["Ti", -1.67, 6.473, 23.274], ["Ti", 7.306, 0.646, 23.307], ["N", 5.038, 3.235, 24.521], ["N", 2.245, 4.22, 24.52], ["N", -0.564, 5.187, 24.514], ["N", -3.358, 6.155, 24.521], ["N", 5.601, 0.316, 24.513], ["N", 2.806, 1.29, 24.515], ["N", -0.001, 2.266, 24.512], ["Ti", 6.188, 1.939, 25.72], ["Ti", 3.363, 2.917, 25.77], ["Ti", 0.56, 3.874, 25.727], ["Ti", -2.251, 4.862, 25.774], ["Ti", 2.804, 5.828, 25.769], ["Ti", -0.004, 6.803, 25.776], ["Ti", 1.112, 0.977, 25.732], ["N", -1.13, 3.561, 26.976], ["N", 3.919, 4.536, 27.001], ["N", 1.117, 5.5, 26.97], ["N", -1.688, 6.486, 26.974], ["N", 7.293, 0.638, 26.978], ["N", 4.486, 1.617, 26.965], ["N", 1.685, 2.594, 26.986], ["Ti", -0.007, 2.267, 28.151], ["Ti", 5.009, 3.219, 28.21], ["Ti", 2.235, 4.242, 28.213], ["Ti", -0.526, 5.198, 28.213], ["Ti", -3.342, 6.148, 28.207], ["Ti", 5.581, 0.348, 28.191], ["Ti", 2.787, 1.253, 28.219], ["N", 0.609, 3.872, 29.435], ["N", -2.221, 4.773, 29.361], ["N", 2.873, 5.908, 29.429], ["N", 3.939, -0.004, 29.163], ["N", 1.038, 0.925, 29.448], ["N", 6.159, 2.004, 29.381], ["N", 3.278, 2.916, 29.41], ["Mo", 3.949, 4.497, 30.887], ["Mo", 3.921, -0.004, 31.271], ["Mo", -0.024, 2.292, 30.948], ["Si", 2.714, 2.27, 31.043], ["Si", -1.392, 4.623, 31.002], ["Si", 2.534, 6.687, 31.039], ["Si", 1.203, 4.529, 31.047], ["Si", 1.395, 0.116, 31.046], ["Si", 5.316, 2.154, 31.008], ["Mo", 3.923, 6.8, 33.254], ["Mo", 3.925, 2.288, 33.326], ["Mo", -0.006, 4.501, 33.317], ["Si", 2.633, 4.521, 33.292], ["Si", 2.612, -0.004, 33.368], ["Si", -1.29, 2.262, 33.269], ["Si", 1.306, 6.797, 33.365], ["Si", 1.29, 2.267, 33.303], ["Si", 5.203, 4.527, 33.257], ["Mo", -0.004, 2.247, 35.563], ["Mo", 3.923, 4.545, 35.561], ["Mo", -0.003, 6.802, 35.573], ["Si", 2.637, 6.803, 35.569], ["Si", 2.634, 2.265, 35.561], ["Si", -1.3, 4.527, 35.56], ["Si", 5.218, 2.264, 35.562], ["Si", 1.286, 4.528, 35.557], ["Si", -2.644, 6.801, 35.57]]}, "run_times": ["r²SCAN relaxation of a bulk crystal, in our DFT code (3 atoms): 16 s on 16 vCPUs (AMD EPYC).", "r²SCAN relaxation of a bulk crystal, in our DFT code (2 atoms): 5 s on 8 vCPUs (AMD EPYC).", "r²SCAN relaxation of the bulk crystals on their common plane lattice, in our DFT code (2 atoms): 104 s on 16 vCPUs (AMD EPYC).", "search for the stack's forms with the learned potentials PET-MAD-XS and PET-MAD, 2 runs (167 atoms): 822 to 1,061 s each on 16 vCPUs (AMD EPYC).", "r²SCAN relaxation of the stack, in our DFT code, 2 runs (167 atoms): 798 to 1,367 s each on 32 vCPUs (Intel Xeon).", "r²SCAN single point, in our DFT code (167 atoms): 73 s on one H100.", "r²SCAN relaxation of one of the parted halves, in our DFT code (122 atoms): 209 s on 32 vCPUs (AMD EPYC).", "r²SCAN single point, in our DFT code (122 atoms): 1,757 s on 32 vCPUs (Intel Xeon).", "PBEsol relaxation of a bulk crystal, in our DFT code (3 atoms): 18 s on 16 vCPUs (AMD EPYC).", "PBEsol single point, in our DFT code (122 atoms): 34 s on one H100.", "RPBE relaxation of a bulk crystal, in our DFT code (3 atoms): 26 s on 16 vCPUs (AMD EPYC).", "RPBE single point, in our DFT code (122 atoms): 31 s on one H100.", "r²SCAN relaxation of one of the parted halves, in our DFT code (45 atoms): 70 s on 16 vCPUs (AMD EPYC).", "r²SCAN single point, in our DFT code (45 atoms): 861 s on 16 vCPUs (Intel Xeon).", "PBEsol single point, in our DFT code (45 atoms): 217 s on 16 vCPUs (AMD EPYC).", "RPBE single point, in our DFT code (45 atoms): 411 s on 16 vCPUs (Intel Xeon).", "PBEsol single point, in our DFT code (167 atoms): 1,224 s on 32 vCPUs (Intel Xeon).", "RPBE single point, in our DFT code (167 atoms): 1,142 s on 32 vCPUs (Intel Xeon).", "r²SCAN transmission in our DFT code (257 atoms): 1,111 s on 32 vCPUs (Intel Xeon).", "r²SCAN transmission in our DFT code (257 atoms): 452 s on one H100.", "PBEsol transmission in our DFT code (257 atoms): 1,599 s on 32 vCPUs (AMD EPYC 9755).", "LAK transmission in our DFT code (257 atoms): 1,883 s on 32 vCPUs (Intel Xeon).", "LAK transmission in our DFT code (257 atoms): 499 s on one H100."]}